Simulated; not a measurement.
{"formula": "CuMg2AlSe4", "space_group": "I-42m", "property": "point defect", "of": {"defect": "N on Se's site"}, "method": {"name": "r²SCAN supercell at one k-point, searched from several starting structures in PBEsol, corrected for its size, and set against HSE06's band edges", "program": "VASP 6.6.1, with our DFT code for the band edges and the permittivity, and pydefect 0.10.1 for the correction", "known_error": "Twenty-four acceptors' levels were 0.26 eV from measured ones on average, and mostly too deep, and localised holes were up to 0.8 eV too deep; formation energies were 0.5 eV off for Schottky and Frenkel pairs, nearly all in halides, and a like calculation of neutral oxygen vacancies was 0.8 eV off."}, "notes": ["Charges from +1 to −1 were calculated, in a supercell of 48 atoms whose images lie 10.8 Å apart. There, at one mean-value k-point, away from Γ, VASP relaxed ten defect structures with PBEsol, and then, with r²SCAN, the best at each charge that the defect held. A relaxation stops, often at its first step in the second functional, once it is predicted to gain under 4 meV more in the first or 8 meV in the second, and that gain is counted. One that runs out of steps may have up to 50 meV left. The size correction (after Kumagai and Oba) uses a static permittivity of 7.5 to 7.7 by axis.", "N₂ is taken as no richer than at 1000 K and 1 bar, and all else is at 0 K.", "The remaining notes are on the crystal's structure and ground state.", "r²SCAN puts Cu's and Ag's filled d levels too high, so such a compound's gap is typically 0.6 to 1.1 eV too narrow, and can close."], "caution": "Some of these results are doubtful; see the notes after them.", "values": {"host_band_gap_eV": 2.72, "stable_charges": [0, -1], "further_charges_may_be_stable": true, "transition_levels": [{"charges": "0/-1", "above_valence_band_eV": 0.74, "below_conduction_band_eV": 1.97, "kind": "hole localised at the defect"}], "formation_energy_with_fermi_level_at_valence_band_top_eV": {"0": 2.84, "-1": 3.58}, "formation_energy_with_fermi_level_in_mid_gap_eV": 2.22, "growth_for_these_energies": {"favours_the_defect": "most", "chemical_potentials_from_elements_at_0_K_eV": {"N": -1.03, "Se": -0.35}, "in_equilibrium_with": ["the phases into which the crystal would decompose, in its place", "N₂ gas at 1000 K and 1 bar", "solid CuAlSe₂ from the Materials Project", "solid AlN from the Materials Project", "solid Cu₃Se₂ from the Materials Project"]}, "unpaired_electrons": {"0": 1, "-1": 0}, "capture_of_a_carrier": {"charge_before": 0, "captures": "electron", "zero_phonon_line_eV": 1.97, "relaxation_energy_eV": 0.27, "mean_phonon_energy_meV": 50, "huang_rhys_factor": null, "classical_barrier_to_nonradiative_capture_eV": 2.74, "emission_peak_if_radiative_eV": 1.71, "emission_width_at_300_K_eV": 0.31}}, "structure": {"cell": {"a": 5.767, "c": 11.493}, "sites": [["Cu", "2a", 0, 0, 0], ["Mg", "4d", 0, 0.5, 0.25], ["Al", "2b", 0, 0, 0.5], ["Se", "8i", 0.2457, 0.2457, 0.3844]], "relaxed_in": "r²SCAN", "starting_structure": "a calculated one from the Alexandria database"}, "ground_state": {"method": "r²SCAN", "program": "our DFT code", "energy_above_hull_meV_per_atom": 18, "magnetic_order": "none"}, "notes_on_the_results": {"notes": ["Aligned by the mean electrostatic potential, HSE06's valence-band top lies 0.74 eV below r²SCAN's, and its conduction-band bottom 0.03 eV above r²SCAN's, whose gap is 1.94 eV with the supercell's settings. Unless it is said below, a deep level stays put while those edges move, so its depth changes by that edge's shift.", "At the level (0/−1) the hole is localised on a single Cu (one with 1 N and 2 Se neighbours). Its energy is taken from the orbital that it empties, in the distorted cell with that orbital filled, since r²SCAN would spread it out, and moves with the valence-band top from r²SCAN to HSE06. It isn't known whether the defect can turn positive, since no starting structure put a second hole into the first one's distortion.", "At a charge of −1, it has 1 Al at 1.83 Å, 1 Cu at 1.93 Å and 2 Mg at 2.04 Å, where Se had 1 Al at 2.40 Å, 1 Cu at 2.46 Å and 2 Mg at 2.56 Å, and lies 0.3 Å off the site, and one Cu atom has moved 1.0 Å towards the defect's site. At a charge of 0 the defect has the localised hole. 74% of its orbital is on one Cu, with 9% on one N nearby. The Cu's bond to N, of 1.93 Å, shortens by 0.01 Å, and its 2 bonds to Se, of 2.42 to 2.93 Å, change by between −0.38 and +0.12 Å. The Cu moves 0.35 Å relative to those neighbours.", "These energies put the crystal 18 meV per atom above its competing phases of other formulas, which is within the functional's error, so it is taken as level with them, which narrows the chemical potentials' range or fixes them.", "At a charge of 0 the defect can capture an electron from the conduction-band bottom, which frees 1.97 eV. The atoms then move, by 3.2 amu^½ Å in mass-weighted distance, and give 0.27 eV to phonons, so the emission peaks at 1.71 eV. Of that relaxation, 0.11 eV is the correction for the cell's size, mostly for the ions' polarisation beyond it. The motion and its forces are only those within the cell. By the forces that set off that motion, the phonons' mean energy is 50 meV, and so the Huang–Rhys factor is 5.3. That makes the band 0.27 eV wide at half its height in the cold, and 0.31 eV at 300 K. The two states' parabolas cross 2.7 eV up, which is the classical barrier to capture without light. Any error in HSE06's gap passes into these energies. Stiff modes rule the phonons' mean energy, and far softer ones the atoms' motion, so that Huang–Rhys factor can't be trusted. In our tests in GaN, this method's emission peaks were 0.15 to 0.9 eV too low.", "With the Fermi level at the valence-band top, the formation energy is 4.46 eV at a charge of +1. By these runs that charge is never stable, and in a larger cell the defect may not keep it.", "Only the nearest neighbours are listed, so longer bonds may be left out. HSE06 often makes so wide a gap too narrow, by a few tenths of an eV or, in the widest, by over 2 eV, so levels may lie further from one edge or both than is given, and one just inside the true gap may be missed. The edges' error also passes into the formation energies of charged states, and of those with a shallow or localised carrier."]}, "run_times": {"this_property": ["Our DFT code, r²SCAN single point (8 atoms, 75 k-points): 10 s on 4 vCPUs (AMD EPYC).", "Our DFT code, HSE06 single point with band energies (8 atoms, 75 k-points, bands at 2 k-points): 40 s on 16 vCPUs (AMD EPYC).", "Our DFT code, r²SCAN single point with band energies (8 atoms, 5×5×5 k-mesh, bands at 4 k-points): 11 s on 4 vCPUs (AMD EPYC).", "Our DFT code, r²SCAN DFPT Γ-point phonons, permittivity and Born charges with their ground state (8 atoms, 75 k-points, further k-points of its own for the field's response): 34 s on 16 vCPUs (AMD EPYC).", "pydefect, finite-size charge corrections, 13 runs: 2 to 3 s each on 4 vCPUs (AMD EPYC), summing to 31 s.", "Its runs, timed or not, include those on the perfect crystal, and any on an element, but not those behind its hull of competing phases."]}}